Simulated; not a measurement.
{"formula": "In2BiSe", "space_group": "I4_1/amd", "property": "optical response and colour of a metal", "method": {"name": "r²SCAN+rVV10", "program": "dft", "known_error": "In our tests on 21 metals, its reflectance near 633 nm missed the measured one by 4 percentage points in the median, but by 19 to 28 in copper, TiN and AuAl₂, and in an earlier test by 38 in VN."}, "notes": ["The spectrum is that of independent particles, without local fields or spin–orbit coupling. The free electrons' damping isn't calculated, but taken as 0.1 eV. The transitions between bands are smeared by 0.1 eV, and their lifetimes, which would smooth peaks and dips, are left out.", "A reflectance is a flat surface's at normal incidence, and the colour is that of its mirror reflection in daylight. They and ε are means over polarisations. The film is free-standing and has that mean ε, and the sunlight is AM1.5G. The sphere is far smaller than the wavelength, and a value for a range is a mean over photon energy. The dip is the lowest clear local minimum from 390 to 750 nm, and its place is only rough.", "The lowest plasmon is taken as the first energy at which ε₁ rises through zero with an ε₂ under 2, or under 5 if that zero is sharp. The strongest peak of energy loss can lie far higher. Over 8 eV ε₁ often grazes zero, so the plasmon can be many eV wide, and another zero could have counted. Its energy hasn't been tested against measurement."], "values": {"unscreened_plasma_energy_of_free_electrons_eV": 5.16, "least_unscreened_plasma_energy_over_polarisations_eV": 4.76, "polarisation_of_plasmon_and_onset": "across c", "lowest_plasmon_eV": 13.91, "interband_onset_eV": null, "reflectance_percent": {"450 nm": 62, "550 nm": 56, "633 nm": 53, "650 nm": 52}, "permittivity_at_633_nm": {"ε1": 5.6, "ε2": 23}, "dip_in_reflectance": {"wavelength_nm": 670, "reflectance_percent": 51}, "interband_ε2": {"0.5 eV": 32, "0.75 eV": 13, "1 eV": 23, "1.25 eV": 21, "1.5 eV": 22, "2 eV": 24, "3 eV": 17, "5 eV": 5.3}, "colour_CIELAB": {"L*": 79, "a*": 1, "b*": -5, "C*": 5}, "sunlight_absorbed_by_an_opaque_piece_percent": 41, "daylight_through_a_10_nm_film_percent": 18, "width_of_hyperbolic_range_eV": 0.0, "absorption_of_a_small_sphere_in_water_um2_per_um3": {"400 to 700 nm": 11, "700 to 1350 nm": 6.0}, "mean_interband_ε2_from_800_to_2500_nm": 20}, "structure": {"origin_choice": 2, "cell": {"a": 6.048, "c": 11.969}, "sites": [["In", "8e", 0, 0.25, 0.1369], ["Bi", "4a", 0, 0.75, 0.125], ["Se", "4b", 0, 0.25, 0.375]], "relaxed_in": "r²SCAN+rVV10", "starting_structure": "a calculated one from the Alexandria database"}, "ground_state": {"method": "r²SCAN+rVV10", "program": "dft", "energy_above_hull_meV_per_atom": 44, "magnetic_order": "none"}, "notes_on_the_results": {"notes": ["The free electrons' plasma energy is 5.16 eV (5.3 across c and 4.8 along c). The plasmon is given for light polarised across c, where the crystal conducts best. That polarisation's ε₁ first rises through zero at 1.29 eV, but with an ε₂ of 22 that is too damped to count as a plasmon. The lowest zero that is sharp, or has little loss, is the plasmon at 13.91 eV.", "Up to 8 eV, the mean ε₂ of the transitions between bands has a local peak of 25 at 2.1 eV. For light polarised across c, the ε₂ of the transitions between bands is already over 1 at 0.3 eV, the lowest energy that is looked at, so no onset is given. A clear window, in which it stays under 1 just above the plasmon, is looked for only where the plasmon lies under 5 eV.", "The absorption of a small sphere of it in water has no strong, clear peak between 0.5 and 5 eV, but rises to 102 μm² per μm³ by 5 eV. The sphere's plasmon needs ε₁ near −3.5 and a small ε₂.", "From 2.17 eV to 2.56 eV, ε₁ is negative for one polarisation and positive for another. But to count as hyperbolic it has to be larger in size than ε₂ in both, and no such range is 0.05 eV wide. Within that stretch it comes nearest at 2.48 eV, where ε is 1.6 + 21i across c and −3.4 + 28i along c."]}, "run_times": {"this_property": ["r²SCAN+rVV10 single point with independent-particle optics (8 atoms, 245 k-points, 61 empty bands): 27 min on 4 vCPUs (AMD EPYC)."]}}